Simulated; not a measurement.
{"series": "HfO2 with 2 Lu on cation sites and 1 anion vacancy, in a cell of 32 formula units, as a (001) film", "what_changes": "the strain", "about": "These values are gathered from the members' own records, and the series may have further members that aren't given here. A pair of members is compared in the methods that have both. The methods disagree on it if two put it in opposite orders, each by more than any stated margin, and it's otherwise too close to tell if one is within that margin. Signs are counted likewise. A percentage is null where the mean size is within the margin. Agreement between methods doesn't show that they're right.", "quantities": [{"quantity": "the monoclinic (P2₁/c) phase's energy over that of the polar phase in the film's named orientation, in meV per formula unit", "methods_and_checks": ["DFT, from structures that the learned potential PET-MAD proposed. Each semilocal functional has its own relaxations, and any other method is a single point on those of r²SCAN+rVV10. A film is a bulk cell, strained from its own composition's stress-free polar phase. This phase takes its lowest orientation on that plane in r²SCAN+rVV10, while the polar one that it's set against isn't turned. The other methods mostly keep that orientation, which needn't be their lowest. The nearest checks against measurements follow, for r²SCAN+rVV10. The tetragonal phase's energy over the monoclinic's at 0 K, against the heats of that change in hot HfO2 and ZrO2: 28% too high on 2 values (mark 30%); the change is 98% off. This missed our marks. Whether the dopants with which one lab found a high remanent polarisation (Y, La, Sr, Ba, Nd, Sm and Er) favour polar over monoclinic HfO2, at 6.25%, more than those with a low one (Al, Ga, In, Mg, Co and Ni): 42 of 42 pairs go the right way. This met our marks. The order within either group wasn't tested. Which way HfO2's phases move with more Y, Sr, Ba, Mg or Ce, against experiment: 5 of 6 go the right way. This met our marks. The wrong one is Mg's."], "members": [{"member": "-2%", "r²SCAN+rVV10": -27.6, "r²SCAN": -42.9, "PBEsol": -41.9, "LDA": -31.0, "HSE06": -46.6}, {"member": "0%", "r²SCAN+rVV10": -32.5, "r²SCAN": -46.5, "PBEsol": -47.4, "LDA": -37.7, "HSE06": -51.1}, {"member": "2%", "r²SCAN+rVV10": -70.6, "r²SCAN": -87.2, "PBEsol": -85.1, "LDA": -75.7, "HSE06": -86.4}], "agreement": {"margin": 2.0, "all methods": {"on_each_member's_sign": {"agree": 3, "disagree": 0}, "on_each_pair's_order": {"agree": 3, "disagree": 0}}, "r²SCAN against r²SCAN+rVV10": {"on_each_member's_sign": {"agree": 3, "disagree": 0}, "on_each_pair's_order": {"agree": 3, "disagree": 0}, "mean_difference": -15.3, "mean_absolute_difference_as_percent_of_the_mean_size": 35.1, "mean_absolute_difference_in_changes_between_members_as_percent_of_their_mean_size": 6.0}, "PBEsol against r²SCAN+rVV10": {"on_each_member's_sign": {"agree": 3, "disagree": 0}, "on_each_pair's_order": {"agree": 3, "disagree": 0}, "mean_difference": -14.6, "mean_absolute_difference_as_percent_of_the_mean_size": 33.4, "mean_absolute_difference_in_changes_between_members_as_percent_of_their_mean_size": 1.4}, "LDA against r²SCAN+rVV10": {"on_each_member's_sign": {"agree": 3, "disagree": 0}, "on_each_pair's_order": {"agree": 3, "disagree": 0}, "mean_difference": -4.57, "mean_absolute_difference_as_percent_of_the_mean_size": 10.5, "mean_absolute_difference_in_changes_between_members_as_percent_of_their_mean_size": 4.2}, "HSE06 against r²SCAN+rVV10": {"on_each_member's_sign": {"agree": 3, "disagree": 0}, "on_each_pair's_order": {"agree": 3, "disagree": 0}, "mean_difference": -17.8, "mean_absolute_difference_as_percent_of_the_mean_size": 40.9, "mean_absolute_difference_in_changes_between_members_as_percent_of_their_mean_size": 7.4}}}, {"quantity": "the tetragonal (P4₂/nmc) phase's energy over that of the polar phase in the film's named orientation, in meV per formula unit", "methods_and_checks": ["DFT, from structures that the learned potential PET-MAD proposed. Each semilocal functional has its own relaxations, and any other method is a single point on those of r²SCAN+rVV10. A film is a bulk cell, strained from its own composition's stress-free polar phase. This phase takes its lowest orientation on that plane in r²SCAN+rVV10, while the polar one that it's set against isn't turned. The other methods mostly keep that orientation, which needn't be their lowest. The nearest checks against measurements follow, for r²SCAN+rVV10. The tetragonal phase's energy over the monoclinic's at 0 K, against the heats of that change in hot HfO2 and ZrO2: 28% too high on 2 values (mark 30%); the change is 98% off. This missed our marks. Whether the dopants with which one lab found a high remanent polarisation (Y, La, Sr, Ba, Nd, Sm and Er) favour polar over monoclinic HfO2, at 6.25%, more than those with a low one (Al, Ga, In, Mg, Co and Ni): 42 of 42 pairs go the right way. This met our marks. The order within either group wasn't tested. Which way HfO2's phases move with more Y, Sr, Ba, Mg or Ce, against experiment: 5 of 6 go the right way. This met our marks. The wrong one is Mg's."], "members": [{"member": "-2%", "r²SCAN+rVV10": 39.0, "r²SCAN": 45.0, "PBEsol": 35.5, "LDA": 22.3, "HSE06": 32.1}, {"member": "0%", "note": "No value, as the tetragonal phase relaxed to a structure nearer to the polar phase."}, {"member": "2%", "note": "Its own record lists a doubt. The cell that is listed as tetragonal is so only on average. It has distorted with the cell's own period, and only 8% of the Hf and Zr that could have eight bonds keep them. An undistorted tetragonal phase would lie higher.", "r²SCAN+rVV10": 27.5, "r²SCAN": 16.1, "PBEsol": 20.4, "LDA": 31.7, "HSE06": 14.1}], "agreement": {"margin": 2.0, "all methods": {"on_each_member's_sign": {"agree": 2, "disagree": 0}, "on_each_pair's_order": {"agree": 0, "disagree": 1}}, "r²SCAN against r²SCAN+rVV10": {"on_each_member's_sign": {"agree": 2, "disagree": 0}, "on_each_pair's_order": {"agree": 1, "disagree": 0}, "mean_difference": -2.7, "mean_absolute_difference_as_percent_of_the_mean_size": 26.2, "mean_absolute_difference_in_changes_between_members_as_percent_of_their_mean_size": 151.3}, "PBEsol against r²SCAN+rVV10": {"on_each_member's_sign": {"agree": 2, "disagree": 0}, "on_each_pair's_order": {"agree": 1, "disagree": 0}, "mean_difference": -5.3, "mean_absolute_difference_as_percent_of_the_mean_size": 15.9, "mean_absolute_difference_in_changes_between_members_as_percent_of_their_mean_size": 31.3}, "LDA against r²SCAN+rVV10": {"on_each_member's_sign": {"agree": 2, "disagree": 0}, "on_each_pair's_order": {"agree": 0, "disagree": 1}, "mean_difference": -6.25, "mean_absolute_difference_as_percent_of_the_mean_size": 31.4, "mean_absolute_difference_in_changes_between_members_as_percent_of_their_mean_size": 181.7}, "HSE06 against r²SCAN+rVV10": {"on_each_member's_sign": {"agree": 2, "disagree": 0}, "on_each_pair's_order": {"agree": 1, "disagree": 0}, "mean_difference": -10.1, "mean_absolute_difference_as_percent_of_the_mean_size": 30.5, "mean_absolute_difference_in_changes_between_members_as_percent_of_their_mean_size": 56.5}}}, {"quantity": "the best-oriented polar phase's energy over that of the polar phase in the film's named orientation, in meV per formula unit", "methods_and_checks": ["DFT, from structures that the learned potential PET-MAD proposed. Each semilocal functional has its own relaxations, and any other method is a single point on those of r²SCAN+rVV10. A film is a bulk cell, strained from its own composition's stress-free polar phase. This phase takes its lowest orientation on that plane in r²SCAN+rVV10, while the polar one that it's set against isn't turned. The other methods mostly keep that orientation, which needn't be their lowest. The nearest checks against measurements follow, for r²SCAN+rVV10. The tetragonal phase's energy over the monoclinic's at 0 K, against the heats of that change in hot HfO2 and ZrO2: 28% too high on 2 values (mark 30%); the change is 98% off. This missed our marks. Whether the dopants with which one lab found a high remanent polarisation (Y, La, Sr, Ba, Nd, Sm and Er) favour polar over monoclinic HfO2, at 6.25%, more than those with a low one (Al, Ga, In, Mg, Co and Ni): 42 of 42 pairs go the right way. This met our marks. The order within either group wasn't tested. Which way HfO2's phases move with more Y, Sr, Ba, Mg or Ce, against experiment: 5 of 6 go the right way. This met our marks. The wrong one is Mg's."], "members": [{"member": "-2%", "r²SCAN+rVV10": -25.3, "r²SCAN": -24.2, "PBEsol": -24.2, "LDA": -25.5, "HSE06": -35.1}, {"member": "0%", "r²SCAN+rVV10": 0.0, "r²SCAN": 0.0, "PBEsol": 0.0, "LDA": 0.0, "HSE06": 0.0}, {"member": "2%", "r²SCAN+rVV10": -15.9, "r²SCAN": -15.7, "PBEsol": -14.5, "LDA": -14.4, "HSE06": -12.1}], "agreement": {"margin": 2.0, "all methods": {"on_each_member's_sign": {"agree": 2, "disagree": 0, "too_close_to_tell": 1}, "on_each_pair's_order": {"agree": 3, "disagree": 0}}, "r²SCAN against r²SCAN+rVV10": {"on_each_member's_sign": {"agree": 2, "disagree": 0, "too_close_to_tell": 1}, "on_each_pair's_order": {"agree": 3, "disagree": 0}, "mean_difference": 0.433, "mean_absolute_difference_as_percent_of_the_mean_size": 3.2, "mean_absolute_difference_in_changes_between_members_as_percent_of_their_mean_size": 4.3}, "PBEsol against r²SCAN+rVV10": {"on_each_member's_sign": {"agree": 2, "disagree": 0, "too_close_to_tell": 1}, "on_each_pair's_order": {"agree": 3, "disagree": 0}, "mean_difference": 0.833, "mean_absolute_difference_as_percent_of_the_mean_size": 6.1, "mean_absolute_difference_in_changes_between_members_as_percent_of_their_mean_size": 5.5}, "LDA against r²SCAN+rVV10": {"on_each_member's_sign": {"agree": 2, "disagree": 0, "too_close_to_tell": 1}, "on_each_pair's_order": {"agree": 3, "disagree": 0}, "mean_difference": 0.433, "mean_absolute_difference_as_percent_of_the_mean_size": 4.1, "mean_absolute_difference_in_changes_between_members_as_percent_of_their_mean_size": 6.7}, "HSE06 against r²SCAN+rVV10": {"on_each_member's_sign": {"agree": 2, "disagree": 0, "too_close_to_tell": 1}, "on_each_pair's_order": {"agree": 3, "disagree": 0}, "mean_difference": -2.0, "mean_absolute_difference_as_percent_of_the_mean_size": 33.0, "mean_absolute_difference_in_changes_between_members_as_percent_of_their_mean_size": 53.8}}}, {"quantity": "the polar phase's gap, in eV", "methods_and_checks": ["DFT, from structures that the learned potential PET-MAD proposed. Each semilocal functional has its own relaxations, and any other method is a single point on those of r²SCAN+rVV10. A film is a bulk cell, strained from its own composition's stress-free polar phase. The gap counts a defect's level. The nearest checks against measurements follow. The HSE06 gap, against a film of Hf0.5Zr0.5O2: 6% too high on 1 value (mark 10%). This met our marks."], "members": [{"member": "-2%", "r²SCAN+rVV10": 3.75, "r²SCAN": 3.85, "PBEsol": 3.35, "LDA": 3.3, "HSE06": 4.92}, {"member": "0%", "r²SCAN+rVV10": 3.81, "r²SCAN": 3.91, "PBEsol": 3.42, "LDA": 3.37, "HSE06": 4.96}, {"member": "2%", "r²SCAN+rVV10": 3.83, "r²SCAN": 3.94, "PBEsol": 3.45, "LDA": 3.39, "HSE06": 4.98}], "agreement": {"margin": 0.03, "all methods": {"on_each_member's_sign": {"agree": 3, "disagree": 0}, "on_each_pair's_order": {"agree": 2, "disagree": 0, "too_close_to_tell": 1}}, "r²SCAN against r²SCAN+rVV10": {"on_each_member's_sign": {"agree": 3, "disagree": 0}, "on_each_pair's_order": {"agree": 2, "disagree": 0, "too_close_to_tell": 1}, "mean_difference": 0.103, "mean_absolute_difference_as_percent_of_the_mean_size": 2.7, "mean_absolute_difference_in_changes_between_members_as_percent_of_their_mean_size": 12.5}, "PBEsol against r²SCAN+rVV10": {"on_each_member's_sign": {"agree": 3, "disagree": 0}, "on_each_pair's_order": {"agree": 2, "disagree": 0, "too_close_to_tell": 1}, "mean_difference": -0.39, "mean_absolute_difference_as_percent_of_the_mean_size": 10.3, "mean_absolute_difference_in_changes_between_members_as_percent_of_their_mean_size": 25.0}, "LDA against r²SCAN+rVV10": {"on_each_member's_sign": {"agree": 3, "disagree": 0}, "on_each_pair's_order": {"agree": 2, "disagree": 0, "too_close_to_tell": 1}, "mean_difference": -0.443, "mean_absolute_difference_as_percent_of_the_mean_size": 11.7, "mean_absolute_difference_in_changes_between_members_as_percent_of_their_mean_size": 12.5}, "HSE06 against r²SCAN+rVV10": {"on_each_member's_sign": {"agree": 3, "disagree": 0}, "on_each_pair's_order": {"agree": 2, "disagree": 0, "too_close_to_tell": 1}, "mean_difference": 1.16, "mean_absolute_difference_as_percent_of_the_mean_size": 30.5, "mean_absolute_difference_in_changes_between_members_as_percent_of_their_mean_size": 25.0}}}, {"quantity": "the barrier to uniform reversal by the tetragonal structure, in meV per formula unit", "methods_and_checks": ["DFT, from structures that the learned potential PET-MAD proposed. Each semilocal functional has its own relaxations, and any other method is a single point on those of r²SCAN+rVV10. A film is a bulk cell, strained from its own composition's stress-free polar phase. A barrier is its top over the starting state, so it leaves out the larger climb from any lower structure on the way. Barriers have no measured values. The nearest checks against measurements follow, for r²SCAN+rVV10. The steepest slope of a uniform reversal's energy against its polarisation, on the route where it's least, against the coercive fields along c of (111) HfO2 films with Ce, Y or Zr: 7.7 times as large on 5 values (mark 50%). This missed our marks. Films switch by nuclei and moving walls."], "members": [{"member": "-2%", "r²SCAN+rVV10": 64.7, "r²SCAN": 65.0, "PBEsol": 59.5, "LDA": 55.8, "HSE06": 57.9}, {"member": "0%", "r²SCAN+rVV10": 70.1, "r²SCAN": 70.7, "PBEsol": 66.1, "LDA": 63.7, "HSE06": 66.3}, {"member": "2%", "note": "No value, for a reason that its own record gives."}], "agreement": {"margin": 2.0, "all methods": {"on_each_member's_sign": {"agree": 2, "disagree": 0}, "on_each_pair's_order": {"agree": 1, "disagree": 0}}, "r²SCAN against r²SCAN+rVV10": {"on_each_member's_sign": {"agree": 2, "disagree": 0}, "on_each_pair's_order": {"agree": 1, "disagree": 0}, "mean_difference": 0.45, "mean_absolute_difference_as_percent_of_the_mean_size": 0.7, "mean_absolute_difference_in_changes_between_members_as_percent_of_their_mean_size": 5.6}, "PBEsol against r²SCAN+rVV10": {"on_each_member's_sign": {"agree": 2, "disagree": 0}, "on_each_pair's_order": {"agree": 1, "disagree": 0}, "mean_difference": -4.6, "mean_absolute_difference_as_percent_of_the_mean_size": 6.8, "mean_absolute_difference_in_changes_between_members_as_percent_of_their_mean_size": 22.2}, "LDA against r²SCAN+rVV10": {"on_each_member's_sign": {"agree": 2, "disagree": 0}, "on_each_pair's_order": {"agree": 1, "disagree": 0}, "mean_difference": -7.65, "mean_absolute_difference_as_percent_of_the_mean_size": 11.4, "mean_absolute_difference_in_changes_between_members_as_percent_of_their_mean_size": 46.3}, "HSE06 against r²SCAN+rVV10": {"on_each_member's_sign": {"agree": 2, "disagree": 0}, "on_each_pair's_order": {"agree": 1, "disagree": 0}, "mean_difference": -5.3, "mean_absolute_difference_as_percent_of_the_mean_size": 7.9, "mean_absolute_difference_in_changes_between_members_as_percent_of_their_mean_size": 55.6}}}, {"quantity": "the barrier to uniform reversal across the cation planes, in meV per formula unit", "methods_and_checks": ["DFT, from structures that the learned potential PET-MAD proposed. Each semilocal functional has its own relaxations, and any other method is a single point on those of r²SCAN+rVV10. A film is a bulk cell, strained from its own composition's stress-free polar phase. A barrier is its top over the starting state, so it leaves out the larger climb from any lower structure on the way. Barriers have no measured values. The nearest checks against measurements follow, for r²SCAN+rVV10. The steepest slope of a uniform reversal's energy against its polarisation, on the route where it's least, against the coercive fields along c of (111) HfO2 films with Ce, Y or Zr: 7.7 times as large on 5 values (mark 50%). This missed our marks. Films switch by nuclei and moving walls."], "members": [{"member": "-2%", "r²SCAN+rVV10": 148.5, "r²SCAN": 158.9, "PBEsol": 146.4, "LDA": 145.2, "HSE06": 167.2}, {"member": "0%", "r²SCAN+rVV10": 170.8, "r²SCAN": 182.6, "PBEsol": 171.1, "LDA": 169.3, "HSE06": 199.1}, {"member": "2%", "r²SCAN+rVV10": 170.4, "r²SCAN": 188.5, "PBEsol": 170.7, "LDA": 160.3, "HSE06": 205.2}], "agreement": {"margin": 2.0, "all methods": {"on_each_member's_sign": {"agree": 3, "disagree": 0}, "on_each_pair's_order": {"agree": 2, "disagree": 1}}, "r²SCAN against r²SCAN+rVV10": {"on_each_member's_sign": {"agree": 3, "disagree": 0}, "on_each_pair's_order": {"agree": 2, "disagree": 0, "too_close_to_tell": 1}, "mean_difference": 13.4, "mean_absolute_difference_as_percent_of_the_mean_size": 8.2, "mean_absolute_difference_in_changes_between_members_as_percent_of_their_mean_size": 34.5}, "PBEsol against r²SCAN+rVV10": {"on_each_member's_sign": {"agree": 3, "disagree": 0}, "on_each_pair's_order": {"agree": 2, "disagree": 0, "too_close_to_tell": 1}, "mean_difference": -0.5, "mean_absolute_difference_as_percent_of_the_mean_size": 0.6, "mean_absolute_difference_in_changes_between_members_as_percent_of_their_mean_size": 10.8}, "LDA against r²SCAN+rVV10": {"on_each_member's_sign": {"agree": 3, "disagree": 0}, "on_each_pair's_order": {"agree": 2, "disagree": 0, "too_close_to_tell": 1}, "mean_difference": -4.97, "mean_absolute_difference_as_percent_of_the_mean_size": 3.0, "mean_absolute_difference_in_changes_between_members_as_percent_of_their_mean_size": 38.6}, "HSE06 against r²SCAN+rVV10": {"on_each_member's_sign": {"agree": 3, "disagree": 0}, "on_each_pair's_order": {"agree": 2, "disagree": 0, "too_close_to_tell": 1}, "mean_difference": 27.3, "mean_absolute_difference_as_percent_of_the_mean_size": 16.7, "mean_absolute_difference_in_changes_between_members_as_percent_of_their_mean_size": 72.2}}}, {"quantity": "the barrier on the lowest free path found, in meV per formula unit", "methods_and_checks": ["DFT, from structures that the learned potential PET-MAD proposed. Each semilocal functional has its own relaxations, and any other method is a single point on those of r²SCAN+rVV10. A film is a bulk cell, strained from its own composition's stress-free polar phase. A barrier is its top over the starting state, so it leaves out the larger climb from any lower structure on the way. On a free path the rows of atoms needn't reverse in step, so its barrier depends on the cell's size. The main method is r²SCAN+rVV10. The other methods have only the saddle that is highest in the main one. Barriers have no measured values. The nearest checks against measurements follow, for r²SCAN+rVV10. The steepest slope of a uniform reversal's energy against its polarisation, on the route where it's least, against the coercive fields along c of (111) HfO2 films with Ce, Y or Zr: 7.7 times as large on 5 values (mark 50%). This missed our marks. Films switch by nuclei and moving walls."], "members": [{"member": "-2%", "note": "Its own record lists a doubt. In PET-MAD the free path passes through a structure 42 meV per formula unit below both polar states. The barrier that is given counts from the start, and the climb out of that structure is larger.", "r²SCAN+rVV10": 29.9, "r²SCAN": 29.0, "PBEsol": 27.6, "LDA": 31.0, "HSE06": 30.9}, {"member": "0%", "note": "Its own record lists a doubt. In PET-MAD the free path passes through a structure 46 meV per formula unit below both polar states. The barrier that is given counts from the start, and the climb out of that structure is larger.", "r²SCAN+rVV10": 33.8, "r²SCAN": 33.1, "PBEsol": 30.8, "LDA": 33.5, "HSE06": 34.7}, {"member": "2%", "note": "Its own record lists a doubt. In PET-MAD the free path passes through a structure 81 meV per formula unit below both polar states. The barrier that is given counts from the start, and the climb out of that structure is larger. The structure found as the free path's top lies no higher than an end of its path in HSE06 (5.8 meV per formula unit), so it's no top there, and isn't given as a barrier.", "r²SCAN+rVV10": 13.0, "r²SCAN": 6.3, "PBEsol": 10.2, "LDA": 17.7}], "agreement": {"margin": 2.0, "all methods": {"on_each_member's_sign": {"agree": 3, "disagree": 0}, "on_each_pair's_order": {"agree": 3, "disagree": 0}}, "r²SCAN against r²SCAN+rVV10": {"on_each_member's_sign": {"agree": 3, "disagree": 0}, "on_each_pair's_order": {"agree": 3, "disagree": 0}, "mean_difference": -2.77, "mean_absolute_difference_as_percent_of_the_mean_size": 10.8, "mean_absolute_difference_in_changes_between_members_as_percent_of_their_mean_size": 28.8}, "PBEsol against r²SCAN+rVV10": {"on_each_member's_sign": {"agree": 3, "disagree": 0}, "on_each_pair's_order": {"agree": 3, "disagree": 0}, "mean_difference": -2.7, "mean_absolute_difference_as_percent_of_the_mean_size": 10.6, "mean_absolute_difference_in_changes_between_members_as_percent_of_their_mean_size": 3.4}, "LDA against r²SCAN+rVV10": {"on_each_member's_sign": {"agree": 3, "disagree": 0}, "on_each_pair's_order": {"agree": 3, "disagree": 0}, "mean_difference": 1.83, "mean_absolute_difference_as_percent_of_the_mean_size": 8.0, "mean_absolute_difference_in_changes_between_members_as_percent_of_their_mean_size": 24.0}, "HSE06 against r²SCAN+rVV10": {"on_each_member's_sign": {"agree": 2, "disagree": 0}, "on_each_pair's_order": {"agree": 1, "disagree": 0}, "mean_difference": 0.95, "mean_absolute_difference_as_percent_of_the_mean_size": 3.0, "mean_absolute_difference_in_changes_between_members_as_percent_of_their_mean_size": 2.6}}}, {"quantity": "the polarisation that reverses by the tetragonal structure, in μC/cm²", "methods_and_checks": ["DFT, from structures that the learned potential PET-MAD proposed. Each semilocal functional has its own relaxations, and any other method is a single point on those of r²SCAN+rVV10. A film is a bulk cell, strained from its own composition's stress-free polar phase. The nearest checks against measurements follow, for r²SCAN+rVV10. The polarisation by the tetragonal route, against spontaneous ones inferred from Y-doped HfO2 films: 12% off on 3 values (mark 20%). This met our marks. That polarisation, against √3 times the remanent one of (111) HfO2 films with Ce, Y or Zr: 2.1 times as large on 5 values (mark 20%); the changes are 46% off; 2 of 2 go the right way. This missed our marks. A remanent value counts only the part of a film that is polar and switches."], "members": [{"member": "-2%", "r²SCAN+rVV10": 55.2, "r²SCAN": 53.9, "PBEsol": 55.5, "LDA": 57.1}, {"member": "0%", "r²SCAN+rVV10": 49.8, "r²SCAN": 48.0, "PBEsol": 50.1, "LDA": 52.3}, {"member": "2%", "r²SCAN+rVV10": 43.2, "r²SCAN": 40.4, "PBEsol": 43.6, "LDA": 46.9}], "agreement": {"margin": 0.3, "all methods": {"on_each_member's_sign": {"agree": 3, "disagree": 0}, "on_each_pair's_order": {"agree": 3, "disagree": 0}}, "r²SCAN against r²SCAN+rVV10": {"on_each_member's_sign": {"agree": 3, "disagree": 0}, "on_each_pair's_order": {"agree": 3, "disagree": 0}, "mean_difference": -1.97, "mean_absolute_difference_as_percent_of_the_mean_size": 4.0, "mean_absolute_difference_in_changes_between_members_as_percent_of_their_mean_size": 12.5}, "PBEsol against r²SCAN+rVV10": {"on_each_member's_sign": {"agree": 3, "disagree": 0}, "on_each_pair's_order": {"agree": 3, "disagree": 0}, "mean_difference": 0.333, "mean_absolute_difference_as_percent_of_the_mean_size": 0.7, "mean_absolute_difference_in_changes_between_members_as_percent_of_their_mean_size": 0.8}, "LDA against r²SCAN+rVV10": {"on_each_member's_sign": {"agree": 3, "disagree": 0}, "on_each_pair's_order": {"agree": 3, "disagree": 0}, "mean_difference": 2.7, "mean_absolute_difference_as_percent_of_the_mean_size": 5.5, "mean_absolute_difference_in_changes_between_members_as_percent_of_their_mean_size": 15.0}}}, {"quantity": "the polarisation that reverses across the cation planes, in μC/cm²", "methods_and_checks": ["DFT, from structures that the learned potential PET-MAD proposed. Each semilocal functional has its own relaxations, and any other method is a single point on those of r²SCAN+rVV10. A film is a bulk cell, strained from its own composition's stress-free polar phase. The nearest checks against measurements follow, for r²SCAN+rVV10. The polarisation by the tetragonal route, against spontaneous ones inferred from Y-doped HfO2 films: 12% off on 3 values (mark 20%). This met our marks. That polarisation, against √3 times the remanent one of (111) HfO2 films with Ce, Y or Zr: 2.1 times as large on 5 values (mark 20%); the changes are 46% off; 2 of 2 go the right way. This missed our marks. A remanent value counts only the part of a film that is polar and switches."], "members": [{"member": "-2%", "r²SCAN+rVV10": 66.6, "r²SCAN": 67.4, "PBEsol": 66.5, "LDA": 67.0}, {"member": "0%", "r²SCAN+rVV10": 67.2, "r²SCAN": 68.4, "PBEsol": 67.0, "LDA": 66.9}, {"member": "2%", "r²SCAN+rVV10": 69.3, "r²SCAN": 71.5, "PBEsol": 69.0, "LDA": 67.6}], "agreement": {"margin": 0.3, "all methods": {"on_each_member's_sign": {"agree": 3, "disagree": 0}, "on_each_pair's_order": {"agree": 2, "disagree": 0, "too_close_to_tell": 1}}, "r²SCAN against r²SCAN+rVV10": {"on_each_member's_sign": {"agree": 3, "disagree": 0}, "on_each_pair's_order": {"agree": 3, "disagree": 0}, "mean_difference": 1.4, "mean_absolute_difference_as_percent_of_the_mean_size": 2.1, "mean_absolute_difference_in_changes_between_members_as_percent_of_their_mean_size": 51.9}, "PBEsol against r²SCAN+rVV10": {"on_each_member's_sign": {"agree": 3, "disagree": 0}, "on_each_pair's_order": {"agree": 3, "disagree": 0}, "mean_difference": -0.2, "mean_absolute_difference_as_percent_of_the_mean_size": 0.3, "mean_absolute_difference_in_changes_between_members_as_percent_of_their_mean_size": 7.4}, "LDA against r²SCAN+rVV10": {"on_each_member's_sign": {"agree": 3, "disagree": 0}, "on_each_pair's_order": {"agree": 2, "disagree": 0, "too_close_to_tell": 1}, "mean_difference": -0.533, "mean_absolute_difference_as_percent_of_the_mean_size": 1.2, "mean_absolute_difference_in_changes_between_members_as_percent_of_their_mean_size": 77.8}}}]}